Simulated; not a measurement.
{"series": "Interstitial H at the Lomer edge dislocation in diamond-cubic elements", "what_changes": "the host", "about": "These values are gathered from the members' own records, and the series may have further members that aren't given here. A pair of members is compared in the methods that have both. The methods disagree on it if two put it in opposite orders, each by more than any stated margin, and it's otherwise too close to tell if one is within that margin. Signs are counted likewise. A percentage is null where the mean size is within the margin. Agreement between methods doesn't show that they're right.", "quantities": [{"quantity": "the binding energy at the best place found, with the Fermi level at mid-gap unless a note says otherwise, in eV (positive for attraction)", "methods_and_checks": ["Plane-wave PAW DFT, on periodic arrays of dislocations 1 to 4 nm apart. r²SCAN relaxed the structures, and the other methods are single points. This kind of calculation missed its small check against measurements. In Si, r²SCAN binds neutral O 44% and neutral B 90% more strongly than measured, and neutral Au 53% more weakly, though measurements average over sites. A weaker check of sites, mostly against images of nitride alloys, passed with 9 of 10: in eight cases in GaN, AlN and diamond (four from one experiment) r²SCAN puts the solute on the observed side of the core, as its size alone would, and in GaN it picks the dislocation that gathers more Al, but not the one that gathers more Mg. Binding energies in other hosts, and the charge levels, are unchecked."], "members": [{"member": "diamond", "note": "Its record lists doubts.", "r²SCAN": 3.92, "HSE06": 4.01, "dielectric-dependent r²SCAN hybrid": 4.05}, {"member": "Si", "note": "Its charge is 0 at the core and +1 in the perfect crystal. Its record lists doubts.", "r²SCAN": 0.83, "HSE06": 0.73, "dielectric-dependent r²SCAN hybrid": 0.83}, {"member": "Ge", "note": "Its charge is 0 at the core and +1 in the perfect crystal. Its Fermi level is 12% of the way up the gap. In r²SCAN the clean cell would itself take up charge at that Fermi level, so the neutral line isn't the true reference there. Its record lists other doubts.", "r²SCAN": 0.71, "HSE06": 0.55, "dielectric-dependent r²SCAN hybrid": 0.65}], "agreement": {"margin": 0.03, "all methods": {"on_each_member's_sign": {"agree": 3, "disagree": 0}, "on_each_pair's_order": {"agree": 3, "disagree": 0}}, "HSE06 against r²SCAN": {"on_each_member's_sign": {"agree": 3, "disagree": 0}, "on_each_pair's_order": {"agree": 3, "disagree": 0}, "mean_difference": -0.0567, "mean_absolute_difference_as_percent_of_the_mean_size": 6.4, "mean_absolute_difference_in_changes_between_members_as_percent_of_their_mean_size": 7.8}, "dielectric-dependent r²SCAN hybrid against r²SCAN": {"on_each_member's_sign": {"agree": 3, "disagree": 0}, "on_each_pair's_order": {"agree": 3, "disagree": 0}, "mean_difference": 0.0233, "mean_absolute_difference_as_percent_of_the_mean_size": 3.5, "mean_absolute_difference_in_changes_between_members_as_percent_of_their_mean_size": 5.9}}}]}